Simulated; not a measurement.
{"formula": "TlHgPF6", "space_group": "Cm", "property": "spin–orbit splittings at the band edges", "method": {"name": "r²SCAN with spin–orbit coupling", "program": "dft", "known_error": "In our tests on 11 semiconductors with no atom heavier than tellurium, r²SCAN's split-off energies were typically 5% under the measured ones (in Carrier and Wei, arXiv:cond-mat/0403409), while its gaps are usually too narrow, and its spin splittings have had only one test against measurement (Sakano et al., arXiv:1205.3005)."}, "notes": ["The bands, and so the gap, were made self-consistent with spin–orbit coupling, with no atom moved.", "Coordinates of k are in the reciprocal axes of the conventional cell.", "The remaining notes are on the crystal's structure and ground state.", "Without spin–orbit coupling, the gap in r²SCAN+rVV10 of a halide of Tl or Pb is typically about 10% too narrow.", "With spin–orbit coupling a gap in r²SCAN+rVV10 is usually too narrow, so it needn't be nearer the real one than the gap without."], "caution": "The crystal's structure or ground state is in some doubt; see the notes after the results.", "values": {"r²SCAN_gap_without_the_coupling_eV": 2.66, "r²SCAN_gap_with_the_coupling_eV": 2.28, "valence_top_at": "Γ", "conduction_bottom_at": "near k = (0.01, 0.64, 0)", "valence_spin_splitting_meV": 0, "valence_spin_splitting_coefficient_α_eV_Å": 0.13, "conduction_spin_splitting_meV": 380}, "structure": {"cell": {"a": 9.701, "b": 5.384, "c": 5.553, "beta": 91.54}, "sites": [["Tl", "2a", 0, 0, 0], ["Hg", "2a", 0.3273, 0, 0.1698], ["P", "2a", 0.6685, 0, 0.5912], ["F", "2a", 0.608, 0, 0.8621], ["F", "2a", 0.7268, 0, 0.3221], ["F", "4b", 0.0586, 0.2859, 0.5149], ["F", "4b", 0.2784, 0.2884, 0.6717]], "relaxed_in": "r²SCAN+rVV10", "starting_structure": "a calculated one from the Alexandria database"}, "ground_state": {"method": "r²SCAN+rVV10", "program": "dft", "energy_above_hull_meV_per_atom": 63, "magnetic_order": "none"}, "notes_on_the_results": {"notes": ["Without the coupling, neither edge is a threefold level that lies clear of the other bands, so no split-off energy is given.", "Spins at the valence edge: the band's two branches lie within 1 meV of each other. Near Γ they part by 2αk, with a linear coefficient α of 0.13 eV Å roughly along [1 0 0], 0.10 along [0 1 0], and next to nothing at right angles to both. The spins circle round the point at right angles to k, in Rashba's pattern. Their component along any one axis makes up at most 61% of their squared length, with each direction of k weighted by its splitting squared. Rashba's pattern makes up 99% of the spins' squared length, with the same weights.", "Spins at the conduction edge: the band's two branches lie 381 meV apart, with their spins roughly along [0 0 1]. The edge is a valley away from the k-points at which time reversal makes them meet, so it has no linear coefficient.", "The remaining notes are on the crystal's structure and ground state.", "The crystal's relaxation began in space group P1 with 9 atoms in the primitive cell, and ended within 0.03 Å of the higher symmetry of space group Cm.", "The crystal's strongest bonds, judged by their lengths, formed layers before its relaxation, and now form a three-dimensional network."]}, "run_times": {"this_property": ["r²SCAN single point (9 atoms, 64 k-points): 14 s on 4 vCPUs (Intel Xeon).", "r²SCAN single point (9 atoms, 7×7×7 k-mesh): 16 s on 16 vCPUs (Intel Xeon).", "r²SCAN single point with band energies (9 atoms, 64 k-points, bands at 259 k-points): 19 s on 16 vCPUs (Intel Xeon).", "r²SCAN single point with band energies, 2 runs (9 atoms, 64 k-points): 22 s (bands at 37 k-points) and 25 s (bands at 15 k-points) on 4 vCPUs (Intel Xeon).", "r²SCAN+SOC single point with band energies (9 atoms, 64 k-points, with a search for the band edges over many further k-points): 44 s on 16 vCPUs (Intel Xeon).", "Together these used 25 vCPU-minutes."]}}